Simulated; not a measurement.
{"formula": "Bi3In5S12", "space_group": "C2/m", "property": "point defect", "of": {"defect": "Pb on Bi's site", "site": ["Bi", "4i", 0.447, 0, 0.2902]}, "method": {"name": "HSE06 supercell at one k-point, with the atoms held where r²SCAN left them after a search in PBEsol, and corrected for its size", "program": "VASP 6.6.1, with our DFT code for the band gap and the permittivities, and pydefect 0.10.1 for the correction"}, "notes": ["Spin–orbit coupling is left out, and could move a level in the 6p shell of Pb by half an eV or more, though hardly one in its 6s shell.", "Only the nearest neighbours are listed, so longer bonds may be left out.", "The remaining notes are on the crystal's structure and ground state.", "With spin–orbit coupling a gap in r²SCAN is usually too narrow, so it needn't be nearer the real one than the gap without."], "caution": "The crystal's structure or ground state is in some doubt; see the notes after the results.", "values": {"host_band_gap_eV": 2.09, "stable_charges": [1, -1], "transition_levels": [{"charges": "+1/-1", "above_valence_band_eV": 0.21, "below_conduction_band_eV": 1.87}]}, "structure": {"cell": {"a": 33.423, "b": 3.892, "c": 14.464, "beta": 90.36}, "sites": [["Bi", "4i", 0.1344, 0, 0.4855], ["Bi", "4i", 0.3228, 0, 0.7699], ["Bi", "4i", 0.447, 0, 0.2902], ["In", "2a", 0, 0, 0], ["In", "2c", 0, 0, 0.5], ["In", "4i", 0.0698, 0, 0.22], ["In", "4i", 0.2179, 0, 0.9161], ["In", "4i", 0.3264, 0, 0.2799], ["In", "4i", 0.4022, 0, 0.0059], ["S", "4i", 0.0057, 0, 0.3187], ["S", "4i", 0.0621, 0, 0.9013], ["S", "4i", 0.1144, 0, 0.6816], ["S", "4i", 0.1251, 0, 0.1028], ["S", "4i", 0.193, 0, 0.3482], ["S", "4i", 0.2217, 0, 0.7372], ["S", "4i", 0.2277, 0, 0.0902], ["S", "4i", 0.3185, 0, 0.4591], ["S", "4i", 0.3376, 0, 0.1016], ["S", "4i", 0.397, 0, 0.6897], ["S", "4i", 0.4472, 0, 0.4729], ["S", "4i", 0.4661, 0, 0.8947]], "relaxed_in": "r²SCAN", "starting_structure": "a calculated one from the Materials Project"}, "ground_state": {"method": "r²SCAN", "program": "our DFT code", "energy_above_hull_meV_per_atom": 10, "magnetic_order": "none"}, "notes_on_the_results": {"notes": ["Charges from +1 to −1 were calculated, in a supercell of 120 atoms whose images lie 11.7 Å apart. There, at one mean-value k-point, away from Γ, VASP relaxed eleven defect structures with PBEsol, and then, with r²SCAN, the best at each charge that the defect held. A relaxation stops, often at its first step in the second functional, once it is predicted to gain under 4 meV more in the first or 8 meV in the second, and that gain is counted. One that runs out of steps may have up to 50 meV left. The size correction (after Kumagai and Oba) uses a static permittivity of 28 to 62 by axis. Of three sites it is on the one that is lowest at a charge of −1, by 0.22 and 0.30 eV in PBEsol. Its other charges were started only there, and on another site its levels may differ.", "VASP then ran HSE06 on three of the defect's structures and on the perfect cell, with the atoms held. Those are the states that were stable in r²SCAN or might become so, and the hybrid hasn't tested any other charge. The valence-band top is the perfect cell's highest level, moved by r²SCAN's step from its k-point to the true top, and the gap of 2.1 eV is HSE06's by our DFT code. These values leave out spin–orbit coupling, which narrows the ground state's gap by 0.12 eV.", "As the Fermi level rises through the gap, the defect's charge goes from +1 to −1. (+1/−1) lies 0.21 eV above the valence-band top and 1.87 eV below the conduction-band bottom. It takes more than one electron at once (negative U), and there the charge 0 lies 0.20 eV higher by a hydrogen-like estimate.", "Counting from the valence-band top, the study from r²SCAN's energies, in the same gap, has (+1/−1) at 0.14 eV.", "At a charge of −1, it has 7 S at 2.84 to 3.29 Å, where Bi had 7 S at 2.64 to 3.40 Å. At a charge of +1, it has 7 S at 2.85 to 3.08 Å, where Bi had 5 S at 2.64 to 2.86 Å, and lies 0.7 Å off the site, and one S atom has moved 0.9 Å off its site, and two S have formed a bond of 2.13 Å.", "The remaining notes are on the crystal's structure and ground state.", "The ground state's band edges weren't searched for again with spin–orbit coupling, so its gap with that may be too wide.", "Spin–orbit coupling narrows the gap in r²SCAN little, if at all. In our tests on such compounds of Pb, Bi or Po, that gap was typically 20 to 30% narrower than HSE06's, which may itself be too wide."], "on_the_method": {"known_error": "Only two deep acceptors' levels were checked, which were 0.06 and 0.13 eV deeper than measured."}}, "run_times": {"this_property": ["Our DFT code, r²SCAN single point (40 atoms, 20 k-points): 7 s on 16 vCPUs (AMD EPYC).", "Our DFT code, HSE06 single point with band energies (40 atoms, 10 k-points, bands at 4 k-points): 4.7 min on 32 vCPUs (AMD EPYC).", "Our DFT code, r²SCAN single point with band energies (40 atoms, 40 k-points, bands at 4 k-points): 12 s on 16 vCPUs (AMD EPYC).", "Our DFT code, r²SCAN DFPT Γ-point phonons, permittivity and Born charges with their ground state (40 atoms, 40 k-points, further k-points of its own for the field's response): 10 min on 16 vCPUs (AMD EPYC).", "Our DFT code, r²SCAN DFPT Γ-point phonons with their ground state (40 atoms, 96 k-points): 39 min on 16 vCPUs (AMD EPYC).", "pydefect, finite-size charge corrections, 16 runs: 2 to 7 s each on 4 vCPUs (AMD EPYC), summing to 47 s.", "Its runs, timed or not, include those on the perfect crystal, and the semilocal search for the defect's structures."]}}